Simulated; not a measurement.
{"formula": "LaCu4Al2", "space_group": "I4/mmm", "property": "plasma frequency and Fermi velocity", "method": {"name": "r²SCAN", "program": "The DFT code and BoltzTraP2 26.3.1", "known_error": "In our tests on 28 metals, its plasma frequencies missed the measured ones by 13% in the median and were mostly too high, most of all in the magnets Fe and FeSn, at 1.7 and 2.6 times the measured."}, "notes": ["BoltzTraP2 interpolated the bands from 1183 irreducible k-points. The sums over the Fermi surface are at 300 K, without spin–orbit coupling. The plasma frequency is Drude's, unscreened. All electrons are taken to have one mean free path λ, which isn't calculated. Correlations that make electrons heavier are left out."], "structure": {"cell": {"a": 6.467, "c": 5.249}, "sites": [["La", "2a", 0, 0, 0], ["Cu", "8h", 0.3108, 0.3108, 0], ["Al", "4d", 0, 0.5, 0.25]], "relaxed_in": "r²SCAN", "starting_structure": "a calculated one from the Alexandria database"}, "values": {"plasma_frequency_eV": 4.66, "rms_fermi_velocity_1e5_m_per_s": 5.69, "resistivity_times_mean_free_path_1e-16_ohm_m2": 13.8, "lowest_plasma_frequency_eV": 4.47, "highest_plasma_frequency_eV": 5.02, "resistivity_times_mean_free_path_along_best_axis_1e-16_ohm_m2": 11.7, "resistivity_times_mean_free_path_along_worst_axis_1e-16_ohm_m2": 15.2}, "ground_state": {"method": "r²SCAN", "program": "dft", "energy_above_hull_meV_per_atom": 37, "magnetic_order": "none"}, "notes_on_the_results": {"notes": ["The plasma frequency is 4.47 eV in the ab plane and 5.02 along c, with a root mean square of 4.66. On their own k-mesh, these sums have 0.40 states per eV and atom at the Fermi level.", "The resistivity times λ is 15.2 × 10⁻¹⁶ Ω m² in the ab plane and 11.7 along c, with a harmonic mean of 13.8."]}, "run_times": {"this_property": ["r²SCAN single point with band energies, 2 runs (7 atoms, 8×8×8 k-mesh): 12 s (bands at 75 k-points) and 15 s (bands at 196 k-points) on 4 vCPUs (AMD EPYC).", "r²SCAN single point with band energies, 5 runs (7 atoms, 8×8×8 k-mesh): from 6 s (bands at 320 k-points) to 9 s (bands at 1,183 k-points) on 16 vCPUs (AMD EPYC), summing to 40 s.", "BoltzTraP2, band interpolation and Boltzmann transport, 4 runs (7 atoms, 3 bands): from 6 s (75 irreducible k-points) to 15 s (1,183 irreducible k-points) on 4 vCPUs (AMD EPYC), summing to 36 s.", "Together these used 15 vCPU-minutes."]}}